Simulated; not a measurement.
{"formula": "GaP", "space_group": "F-43m", "property": "the optical frequencies, with the atoms that move in each", "method": {"name": "lattice dynamics at Γ, starting from the crystal as relaxed in HSEsol", "program": "our DFT code", "run_in": "HSEsol", "as_run": ["Our DFT code calculated the vibrations at Γ by perturbation theory in HSEsol, for the relaxed crystal."], "in_general": "The harmonic frequencies at the zone centre of the primitive cell are calculated in the ground state's own method and magnetic order, for a metal or an insulator. They leave out the longitudinal shift, anharmonicity and the rest of the zone, so they can't show that a crystal is stable. Against 15 or more crystals' measurements, r²SCAN's and HSE06's highest frequency was typically 2 or 3% off, more if soft. Our DFT code gives the force constants, or VASP the forces on displaced atoms, from which our own scripts take them. The scripts impose the crystal's symmetry and the acoustic sum rule, and find the modes."}, "notes": ["Our DFT code calculated the vibrations at Γ by perturbation theory in HSEsol, for the relaxed crystal."], "values": {"lowest_optical_vibration_at_Γ_in_cm⁻¹": 371, "highest_vibration_at_Γ_without_the_longitudinal_shift_in_cm⁻¹": 371}, "structure": {"cell": {"a": 5.424}, "sites": [["Ga", "4a", 0, 0, 0], ["P", "4c", 0.25, 0.25, 0.25]], "relaxed_in": "HSEsol", "starting_structure": "a measured one from the Crystallography Open Database"}, "notes_on_the_results": {"notes": ["Optical vibrations at Γ in cm⁻¹: 371 (×3). Its kinetic energy is 69% P and 31% Ga. In a polar crystal these are the transverse frequencies.", "Each element's frequency in cm⁻¹, if one of its atoms moved in every primitive cell, all in step, with the other atoms held, as a root mean square over sites and directions: Ga 206 and P 308. That leaves out the forces between an atom and its own copies, the nearest 3.8 Å away, so an atom that moved alone could be far faster. The root mean square of all the frequencies at Γ, with the three acoustic ones as zero, is 262 cm⁻¹."]}, "run_times": {"this_calculation": ["Our DFT code, HSEsol DFPT Γ-point phonons with their ground state (2 atoms, 7×7×7 k-mesh): 27 s on 16 vCPUs (Intel Xeon)."]}}